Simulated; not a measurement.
{"formula": "Sr2Bi2O2Se3", "space_group": "C2/m", "property": "dielectric response", "method": {"name": "r²SCAN perturbation theory, at 0 K", "program": "dft", "known_error": "In our tests of r²SCAN on salts of Pb or Bi, without spin–orbit coupling, the static permittivity was typically 17% from the measured one and up to 68% (12 crystals), and no electronic permittivity under 10 was compared with a measurement."}, "notes": ["The indices and the reflectance, at normal incidence, hold well below the gap and above the vibrations, and the polarisability is by Clausius and Mossotti's relation. A single permittivity is a mean over directions, and the single index and the reflectance follow from the mean electronic permittivity. The principal indices are listed lowest first, and the birefringence is their spread.", "Tensors have x along a and y in the plane of a and b, and a Born tensor is that of the atom at its site's listed position, with a row for each direction of the field. An element's sites are numbered in the structure's order.", "The listed frequencies are harmonic, at Γ and transverse, with each degenerate set given once. Stability away from Γ wasn't calculated.", "The remaining notes are on the crystal's structure and ground state.", "Without spin–orbit coupling, the gap in r²SCAN of a compound of Pb, Bi or Po can be far wider than the real one, as it is in PbTe and Bi₂Te₃.", "With spin–orbit coupling a gap in r²SCAN is usually too narrow, so it needn't be nearer the real one than the gap without."], "caution": "Some of these results are doubtful; see the notes after them.", "values": {"static_permittivity": 42.8, "electronic_permittivity": 8.41, "ionic_permittivity": 34.3, "refractive_index": 2.9, "principal_refractive_indices": [2.221, 3.051, 3.315], "birefringence": 1.094, "reflectance_below_the_gap": 0.237, "electronic_polarisability_Å3_per_formula_unit": 37.9, "static_permittivity_tensor": [[21.7, 0, 11.1], [0, 82.8, 0], [11.1, 0, 23.7]], "electronic_permittivity_tensor": [[7.63, 0, 2.13], [0, 11.0, 0], [2.13, 0, 6.61]], "born_charges_e": [{"site": "Sr", "mean": 2.92, "tensor": [[2.65, 0, 0.62], [0, 2.76, 0], [0.07, 0, 3.35]]}, {"site": "Bi", "mean": 4.59, "tensor": [[4.07, 0, 0.58], [0, 6.6, 0], [0.82, 0, 3.09]]}, {"site": "O", "mean": -2.55, "tensor": [[-2.32, 0, 0.44], [0, -2.24, 0], [0.74, 0, -3.09]]}, {"site": "Se1", "mean": -3.44, "tensor": [[-3.36, 0, -1.11], [0, -4.79, 0], [-1.71, 0, -2.17]]}, {"site": "Se2", "mean": -3.24, "tensor": [[-2.72, 0, -1.09], [0, -4.73, 0], [-0.78, 0, -2.26]]}], "infrared_active_frequencies_cm-1": [56, 64, 79, 94, 106, 121, 139, 155, 159, 304, 320, 507], "permittivity_that_each_adds": [4.14, 20.5, 2.83, 1.57, 0.1, 3.39, 0.02, 0.27, 0.09, 0.55, 0.42, 0.43], "other_optical_frequencies_cm-1": [53, 68, 73, 89, 101, 106, 123, 154, 170, 306, 326, 555], "highest_polar_longitudinal_frequency_cm-1": 572}, "structure": {"cell": {"a": 13.566, "b": 4.101, "c": 9.581, "beta": 123.17}, "sites": [["Sr", "4i", 0.1069, 0, 0.3977], ["Bi", "4i", 0.3086, 0, 0.8624], ["O", "4i", 0.3126, 0, 0.6479], ["Se", "2a", 0, 0, 0], ["Se", "4i", 0.3714, 0, 0.2858]], "relaxed_in": "r²SCAN", "starting_structure": "a measured one from the Crystallography Open Database"}, "ground_state": {"method": "r²SCAN", "program": "dft", "energy_above_hull_meV_per_atom": 0, "magnetic_order": "none"}, "notes_on_the_results": {"notes": ["The k-mesh may be coarse for the vibrations. It wasn't refined further, since a small error in their forces would change the static permittivity by under 4%.", "Of the 34.3 that the ions add to the mean permittivity, 20.5 comes from the vibration at 64 cm⁻¹ (kinetic energy 49% Se and 46% Bi), 4.14 from that at 56 cm⁻¹ (74% Se and 21% Sr) and 3.39 from that at 121 cm⁻¹ (69% Se, 18% Bi and 12% Sr). The polar vibrations' mean frequency, weighted by what each adds and taken over inverse squares, is 69 cm⁻¹.", "The lowest optical vibration's kinetic energy is 80% Bi and 13% Se, and the highest one's 95% O.", "With so narrow a gap the electronic permittivity can be far off.", "The structure's symmetry forbids piezoelectricity.", "The remaining notes are on the crystal's structure and ground state.", "The crystal's relaxation began in space group P2_1/c with 18 atoms in the primitive cell, and ended within 0.03 Å of the higher symmetry of space group C2/m."]}, "run_times": {"this_property": ["r²SCAN DFPT Γ-point phonons, permittivity and Born charges with their ground state (9 atoms, 81 k-points, 375-point k-mesh for the density and further k-points of its own for the field's response): 1.9 min on 16 vCPUs (AMD EPYC)."]}}